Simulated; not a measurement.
{"formula": "Cu2WO5", "space_group": "C2/m", "property": "surface energy and band edges", "of": {"face": "(1 0 0)", "termination": "2 O, with Cu at 0.77 Å beneath it as cut"}, "method": {"name": "r²SCAN on a slab, with HSE06 for the band edges that are marked so", "program": "dft", "known_error": "Magnets with a gap are untested, and on ten faces of other crystals ionisation energies were on average 0.8 eV too low in r²SCAN and 0.4 eV off in HSE06, and up to 1.7 and 1.1 too low."}, "notes": ["The slab was started in the crystal's magnetic order, and no other was tried at the face.", "The band edges are the crystal's own, and leave out the face's states in the gap.", "The moments are sizes, for each element's outermost atoms, however deep those lie. Each is within a sphere whose radius is about 0.4 of its atom's shortest bond, so a change in that bond at the face changes the value by that alone.", "The cut isn't flat, but goes round some atoms.", "The cut breaks 11.4 Cu–O (1.92 to 2.00 Å) bonds per nm², for the two new faces together.", "The slab's atoms weren't shaken in DFT, so any distortion that orders the orbitals at the face may have been missed. In our tests with a U on six faces whose ions have a choice of orbitals, shaking lowered two surface energies, by 12 and 23%.", "The slab is bare and stoichiometric. A learned potential (PET-OMat) chose its cut and starting positions, from which r²SCAN relaxed it, with its middle held. A reconstruction may have been missed.", "The values leave out spin–orbit coupling.", "The remaining notes are on the crystal's structure and ground state.", "r²SCAN can choose the wrong magnetic order, or give one to a crystal that really has none."], "caution": "Some of these results are doubtful; see the notes after them.", "values": {"surface_energy_J_per_m2": 0.6, "ionisation_energy_eV": 6.24, "electron_affinity_eV": 5.16, "ionisation_energy_hse06_eV": 7.2, "electron_affinity_hse06_eV": 3.89, "gap_at_face_eV": 0.56, "empty_surface_states_below_conduction_bottom_eV": 0.52, "tensile_surface_stress_averaged_over_directions_N_per_m": 1.8, "outer_atoms_move_out_from_slab_middle_A": {"O": {"least": -0.19, "greatest": -0.07}}, "moment_within_spheres_of_topmost_atoms_μB": {"Cu": 0.59}, "their_moment_within_spheres_in_the_crystal_μB": {"Cu": 0.64}}, "structure": {"cell": {"a": 9.529, "b": 6.509, "c": 8.098, "beta": 121.18}, "sites": [["Cu", "4e", 0.25, 0.25, 0], ["Cu", "4i", 0.0577, 0, 0.198], ["W", "4i", 0.409, 0, 0.6897], ["O", "4i", 0.1545, 0, 0.0339], ["O", "4i", 0.2571, 0, 0.4402], ["O", "4i", 0.3198, 0, 0.8323], ["O", "8j", 0.0364, 0.275, 0.7511]], "relaxed_in": "r²SCAN", "starting_structure": "a calculated one from the Open Quantum Materials Database", "slab": {"atoms": 96, "thickness_A": 24.5, "surface_cell": {"a": 6.51, "b": 8.1, "gamma": 90.0}}}, "ground_state": {"method": "r²SCAN", "program": "dft", "energy_above_hull_meV_per_atom": 69, "magnetic_order": "antiferromagnetic"}, "notes_on_the_results": {"notes": ["Those differ slightly, which adds to the error of any difference between the runs, and can by itself fail a check.", "The remaining notes are on the crystal's structure and ground state.", "In its magnetic order, a distortion shifts atoms by up to 0.02 Å, which is averaged out in the structure that is given.", "Without a U, the gap in r²SCAN of a compound with moments on an open d shell can be several times too narrow."]}, "run_times": {"this_property": ["The learned potential PET-OMat, first guess at the structure, which DFT may not use (32 atoms): 14 s on 4 vCPUs (AMD EPYC).", "The learned potential PET-OMat, screening and relaxations of candidate slabs, 6 runs: from 13 s (at most 96 atoms) to 12 min (at most 195 atoms, 1 face) on 16 vCPUs (AMD EPYC), summing to 38 min.", "r²SCAN relaxation in a fixed cell, 4 runs (spin-polarised, cell with vacuum): from 2.2 min (64 atoms, 6 k-points, 8 steps) to 6.2 min (96 atoms, 12 k-points, 8 steps) on 16 vCPUs (AMD EPYC), summing to 16 min.", "r²SCAN single point, 10 runs (spin-polarised): from 20 s (32 atoms, 30 k-points) to 6.2 min (160 atoms, 6 k-points, cell with vacuum) on 16 vCPUs (AMD EPYC), summing to 22 min.", "r²SCAN single point with band energies, 3 runs (spin-polarised): from 17 s (32 atoms, 24 k-points, bands at 1 k-point) to 7.0 min (96 atoms, 20 k-points, bands at 16 k-points, cell with vacuum) on 16 vCPUs (AMD EPYC), summing to 14 min.", "HSE06 single point with band energies (32 atoms, 24 k-points, bands at 3 k-points, spin-polarised): 1.8 min on 32 vCPUs (AMD EPYC).", "HSE06 single point (64 atoms, 6 k-points, spin-polarised, cell with vacuum): 67 min on 32 vCPUs (AMD EPYC).", "HSE06 single point (64 atoms, 6 k-points, spin-polarised, cell with vacuum): 6.6 min on 16 vCPUs (AMD EPYC).", "r²SCAN relaxation in a fixed cell (160 atoms, 3 k-points, spin-polarised, cell with vacuum, 8 steps): 7.0 min on 16 vCPUs (AMD EPYC).", "r²SCAN relaxation in a fixed cell (256 atoms, 4 k-points, spin-polarised, cell with vacuum, 8 steps): 9.7 min on 32 vCPUs (AMD EPYC).", "r²SCAN single point, 3 runs (spin-polarised): from 32 s (32 atoms, 75 k-points) to 5.6 min (160 atoms, 5 k-points, cell with vacuum) on 16 vCPUs (AMD EPYC), summing to 9.2 min.", "r²SCAN single point (256 atoms, 5 k-points, spin-polarised, cell with vacuum): 6.5 min on 32 vCPUs (AMD EPYC).", "r²SCAN single point with band energies (256 atoms, 5 k-points, bands at 10 k-points, spin-polarised, cell with vacuum): 15 min on 32 vCPUs (AMD EPYC).", "HSE06 single point, out of memory (160 atoms, 3 k-points, spin-polarised, cell with vacuum): 23 s on 16 vCPUs (AMD EPYC).", "Together these used 84 vCPU-hours.", "These runs were for 4 cuts of its faces together."]}}